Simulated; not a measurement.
{"formula": "ScTiSbO6", "space_group": "P-31c", "property": "point defect", "of": {"defect": "Zr on Sc's site"}, "method": {"name": "r²SCAN supercell at one k-point, searched from several starting structures in PBEsol, corrected for its size, and set against HSE06's band edges", "program": "VASP 6.6.1, with our DFT code for the band edges and the permittivity, and pydefect 0.10.1 for the correction"}, "notes": ["Charges from +1 to −1 were calculated, in a supercell of 72 atoms whose images lie 10.2 Å apart. There, at one mean-value k-point, away from Γ, VASP relaxed eleven defect structures with PBEsol, and then, with r²SCAN, the best at each charge that the defect held. A relaxation stops, often at its first step in the second functional, once it is predicted to gain under 4 meV more in the first or 8 meV in the second, and that gain is counted. One that runs out of steps may have up to 50 meV left. The size correction (after Kumagai and Oba) uses a static permittivity of 27 to 28 by axis.", "Only the nearest neighbours are listed, so longer bonds may be left out. In such a compound of Ti, HSE06's gap may be too wide as well as too narrow, and the levels' depths err with it. The edges' error also passes into the formation energies of charged states, and of those with a shallow or localised carrier.", "The remaining notes are on the crystal's structure and ground state.", "In a wide-gap oxide of Ti, V, Nb, Ta, Mo or W, the gap in r²SCAN is typically 0 to 15% below the measured edge of absorption, by our tests."], "caution": "Some of these results are doubtful; see the notes after them.", "structure": {"cell": {"a": 5.103, "c": 9.12}, "sites": [["Sc", "2b", 0, 0, 0], ["Ti", "2c", "1/3", "2/3", 0.25], ["Sb", "2d", "2/3", "1/3", 0.25], ["O", "12i", 0.0025, 0.3497, 0.1334]], "relaxed_in": "r²SCAN", "starting_structure": "a calculated one from the Alexandria database"}, "values": {"host_band_gap_eV": 4.44, "stable_charges": null, "transition_levels": [{"charges": "+1/0", "above_valence_band_eV": null, "below_conduction_band_eV": null}, {"charges": "0/-1", "above_valence_band_eV": null, "below_conduction_band_eV": null}], "formation_energy_with_fermi_level_at_valence_band_top_eV": {"+1": -2.89, "0": null, "-1": 5.11}, "formation_energy_with_fermi_level_in_mid_gap_eV": -0.67, "growth_for_these_energies": {"favours_the_defect": "most", "chemical_potentials_from_elements_at_0_K_eV": {"Zr": -9.03, "Sc": -8.64}, "in_equilibrium_with": ["the phases into which the crystal would decompose, in its place", "solid ScSbO₄ from OQMD", "solid SbO₂ from the Materials Project", "solid ZrO₂ from the Materials Project"]}, "unpaired_electrons": {"+1": 0, "0": 1, "-1": 0}}, "ground_state": {"method": "r²SCAN", "program": "our DFT code", "energy_above_hull_meV_per_atom": 58, "magnetic_order": "none"}, "notes_on_the_results": {"notes": ["Aligned by the mean electrostatic potential, HSE06's valence-band top lies 0.73 eV below r²SCAN's, and its conduction-band bottom 0.53 eV above r²SCAN's, whose gap is 3.17 eV with the supercell's settings. These values leave out spin–orbit coupling, which hardly changes the ground state's gap. Unless it is said below, a deep level stays put while those edges move, so its depth changes by that edge's shift.", "At a charge of +1, it has 6 O at 2.13 Å, where Sc had 6 O at 2.15 Å. At a charge of −1, it has 6 O at 2.06 to 2.18 Å, where Sc had 6 O at 2.15 Å. At a charge of 0 the defect has the localised electron. 27% of its orbital is on one Ti, with 38% in all on two more Ti and 13% on one Sb, up to 5.1 Å away. The first Ti's 6 bonds to O, of 1.93 to 2.03 Å, change by between −0.04 and +0.05 Å.", "These energies put the crystal 58 meV per atom above its competing phases of other formulas, so it is taken as level with them, which narrows the chemical potentials' range or fixes them.", "The following capture's numbers are only for information, and aren't settled, since the energy of one of its two charges isn't. At a charge of 0 the defect can capture a hole from the valence-band top, which frees 3.94 eV. The atoms then move, by 0.8 amu^½ Å in mass-weighted distance, and give 0.63 eV to phonons, so the emission peaks at 3.31 eV. Of that relaxation, 0.34 eV is the correction for the cell's size, mostly for the ions' polarisation beyond it. The motion and its forces are only those within the cell. By the forces that set off that motion, the phonons' mean energy is 75 meV, and so the Huang–Rhys factor is 8.5. That makes the band 0.51 eV wide at half its height in the cold, and 0.54 eV at 300 K. The two states' parabolas cross 4.3 eV up, which is the classical barrier to capture without light. Any error in HSE06's gap passes into these energies.", "Where Zr has a partly filled d or f shell, its levels are less sure, since r²SCAN misplaces such a shell. At a charge of −1 the extra electrons spread widely from each of the search's usual starting structures that settled in PBEsol, whose conduction band lies too low. So four distorted starting structures were relaxed again at a k-point where that band lies 0.07 eV higher. The lowest structure that kept those electrons localised was relaxed in r²SCAN at the usual k-point, and kept them there too.", "At a charge of 0 the electron is loosely trapped. In our tests such ones came out up to 1.1 eV deeper than in HSE06, so that charge's energy and levels aren't settled.", "These numbers aren't settled, and are only for information. The charges that came out stable are +1, 0 and −1. With the Fermi level at the valence-band top, the formation energy came out at 1.06 eV at a charge of 0. A localised carrier's energy is from an orbital of the distorted cell without it, and moves with its band edge from r²SCAN to HSE06. Counted from the valence-band top, the runs put the level (+1/0) at 3.94 eV and the level (0/−1) at 4.06 eV.", "O₂ is taken as no richer than at 1000 K and 1 bar, and all else is at 0 K. With the Fermi level less than 2.89 eV above the valence-band top its energy is below zero, so it would form until it had pushed the Fermi level back. No growth is in equilibrium with so unstable a crystal. Its own atoms' chemical potentials are on average 0.06 eV higher than those that are used, and one element's may be many times that, which would shift the formation energies, but not the levels."], "on_the_method": {"known_error": "Twenty donors' levels were 0.15 eV from measured ones on average, but the seven deeper than 0.1 eV were 0.4 off and the worst 1.4; formation energies were 0.5 eV off for Schottky and Frenkel pairs, nearly all in halides, and a like calculation of neutral oxygen vacancies was 0.8 eV off."}}, "run_times": {"this_property": ["Our DFT code, r²SCAN single point (18 atoms, 48 k-points): 11 s on 4 vCPUs (Intel Xeon).", "Our DFT code, HSE06 single point with band energies (18 atoms, 32 k-points, bands at 1 k-point): 31 s on 16 vCPUs (Intel Xeon).", "Our DFT code, r²SCAN single point with band energies (18 atoms, 144 k-points, bands at 4 k-points): 23 s on 4 vCPUs (Intel Xeon).", "Our DFT code, r²SCAN DFPT Γ-point phonons, permittivity and Born charges with their ground state (18 atoms, 48 k-points, further k-points of its own for the field's response): 26 s on 16 vCPUs (AMD EPYC).", "pydefect, finite-size charge corrections, 15 runs: 1 to 3 s each on 4 vCPUs (AMD EPYC), summing to 29 s.", "Its runs, timed or not, include those on the perfect crystal, and any on an element, but not those behind its hull of competing phases."]}}